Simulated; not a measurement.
{"formula": "RbBe2P3O10", "space_group": "C2/c", "property": "point defect", "of": {"defect": "O vacancy", "site": ["O", "8f", 0.1955, 0.115, 0.6018]}, "method": {"name": "HSE06 supercell at one k-point, with the atoms held where r²SCAN left them after a search in PBEsol, and corrected for its size", "program": "VASP 6.6.1, with our DFT code for the band gap and the permittivities, and pydefect 0.10.1 for the correction", "known_error": "Seven anion vacancies' levels were 0.5 eV from measured ones on average."}, "notes": ["Charges from +2 to 0 were calculated, in a supercell of 128 atoms whose images lie 12.2 Å apart. There, at one mean-value k-point, away from Γ, VASP relaxed ten defect structures with PBEsol, and then, with r²SCAN, the best at each charge that the defect held. A relaxation stops, often at its first step in the second functional, once it is predicted to gain under 4 meV more in the first or 8 meV in the second, and that gain is counted. One that runs out of steps may have up to 50 meV left. The size correction (after Kumagai and Oba) uses a static permittivity of 4.7 to 6.1 by axis. Of three sites it is on the one that is lowest at a charge of +2, by 0.84 and 2.53 eV in PBEsol. Its other charges were started only there, and on another site its levels may differ. Of the five sites that O has, only three were calculated.", "Only the nearest neighbours are listed, so longer bonds may be left out.", "The remaining notes are on the crystal's structure and ground state.", "The gap in r²SCAN is typically 20 to 30% too narrow, by our tests."], "caution": "Some of these results are doubtful; see the notes after them.", "values": {"host_band_gap_eV": 7.6, "stable_charges": [2, 0], "further_charges_may_be_stable": true, "transition_levels": [{"charges": "+2/0", "above_valence_band_eV": 2.34, "below_conduction_band_eV": 5.26}]}, "structure": {"cell": {"a": 12.213, "b": 8.715, "c": 8.956, "beta": 117.4}, "sites": [["Rb", "4e", 0, 0.2001, 0.25], ["Be", "8f", 0.2438, 0.0438, 0.0623], ["P", "4e", 0, 0.6188, 0.25], ["P", "8f", 0.1828, 0.1849, 0.7467], ["O", "8f", 0.0486, 0.2709, 0.6523], ["O", "8f", 0.106, 0.4727, 0.8763], ["O", "8f", 0.1707, 0.0675, 0.8625], ["O", "8f", 0.1955, 0.115, 0.6018], ["O", "8f", 0.2246, 0.1893, 0.1629]], "relaxed_in": "r²SCAN", "starting_structure": "a measured one from the Crystallography Open Database"}, "ground_state": {"method": "r²SCAN", "program": "our DFT code", "energy_above_hull_meV_per_atom": 0, "magnetic_order": "none"}, "notes_on_the_results": {"notes": ["VASP then ran HSE06 on three of the defect's structures and on the perfect cell, with the atoms held. Those are the states that were stable in r²SCAN or might become so, and the hybrid hasn't tested any other charge. The valence-band top is the perfect cell's highest level, moved by r²SCAN's step from its k-point to the true top, and the gap of 7.6 eV is HSE06's by our DFT code.", "As the Fermi level rises through the gap, the defect's charge goes from +2 to 0. (+2/0) lies 2.34 eV above the valence-band top and 5.26 eV below the conduction-band bottom. It takes more than one electron at once (negative U), and there the charge +1 lies 0.23 eV higher. No negative state was found to be stable in the gap.", "Counting from the valence-band top, the study from r²SCAN's energies, in the same gap, has (+2/0) at 2.32 eV.", "At a charge of +2, one P atom nearby moves 1.1 Å away from the site, and then has 4 O at 1.49 to 1.64 Å. At a charge of 0, its nearest P (at first 1.50 Å away) moves about 0.25 Å inwards, and its nearest Be (at first 1.61 Å away) moves about 0.05 Å inwards.", "No run was made at a negative charge, since the search stops where PBEsol shows no level of the defect's own for more electrons, so such a state isn't ruled out.", "HSE06 often makes so wide a gap too narrow, by a few tenths of an eV or, in the widest, by over 2 eV, so levels may lie further from one edge or both than is given, and one just inside the true gap may be missed."]}, "run_times": {"this_property": ["Our DFT code, r²SCAN single point (32 atoms, 3×3×3 k-mesh): 12 s on 4 vCPUs (AMD EPYC).", "Our DFT code, HSE06 single point with band energies (32 atoms, 16 k-points, bands at 1 k-point): 68 s on 16 vCPUs (AMD EPYC).", "Our DFT code, r²SCAN single point with band energies (32 atoms, 48 k-points, bands at 4 k-points): 10 s on 16 vCPUs (AMD EPYC).", "Our DFT code, r²SCAN DFPT Γ-point phonons, permittivity and Born charges with their ground state (32 atoms, 3×3×3 k-mesh, further k-points of its own for the field's response): 52 s on 16 vCPUs (AMD EPYC).", "pydefect, finite-size charge corrections, 10 runs: 3 to 6 s each on 4 vCPUs, summing to 39 s.", "Its runs, timed or not, include those on the perfect crystal, and the semilocal search for the defect's structures."]}}